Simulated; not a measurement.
{"material": "amorphous Hf₀.₉Lu₀.₁O₁.₉₅ on monolayer MoTe₂", "family": "amorphous insulators on monolayer channels", "design": {"channel": "MoTe2", "host": "Hf", "guest": "Lu", "share": 0.1, "nitrogen": 0}, "what": "one cell of amorphous Hf₀.₉Lu₀.₁O₁.₉₅", "formula": "Hf32Lu4O70", "method": "Quenched from the melt with the learned potential PET-MAD, which also gave the vibrations, and relaxed with its cell in r²SCAN (our DFT code). The gap with vibrations is from one snapshot, so its difference from the gap at rest is noisy. A gap is at Γ. It passes over one filled level for every 20 anions, and up to as many empty ones that are spread over fewer than ten atoms. The optical permittivity is from r²SCAN in VASP.", "check_against_measurements": {"summary": "This method failed its check, against 20 barriers for holes by photoemission on MoS₂ and WS₂ of one or more layers. A change of insulator was 1.31 eV off (root mean square), where 0.5 was allowed and predicting no change gives 1.28. The values were 1.0 eV off, and the worst, one each of TiO₂ and ZnO, 2.5 eV. Three changes of channel on silica were 0.95 eV off, against 0.57. Six conduction edges by internal photoemission were from 0.4 eV too low to 1.4 eV too high. These figures are from before hydrogen was tethered to the anions in the melt. The channel's gap, which the barrier for electrons subtracts, is unchecked, as are the density, the permittivity and the bonds.", "properties": {}}, "caveats": ["By our own rule, a cell is partly crystallised if its cations' strongest Bragg peak is over half a perfect crystal's. Glassy ones have 0.15 to 0.4 of it, and some lie between.", "The hybrid's gaps of these glasses can miss those of real films by about 2 eV either way. Silica's is 9.9 eV against a measured 8.9 (Afanas'ev and Stesmans, 2000)."], "quench_ps": 13.8, "partly_crystallised": false, "density_g_cm3": 9.243, "optical_permittivity_zz": 4.137, "gap_ev": {"r2scan": 4.623, "hse06": 5.708, "dielectric_dependent_pbe0": 6.383, "dielectric_dependent_pbe0_with_vibrations": 6.066}, "cations": {"Hf": {"anions_around": 6.344, "median_bond_angstrom": 2.101}, "Lu": {"anions_around": 7.5, "median_bond_angstrom": 2.304}}, "largest_force_left_ev_angstrom": 0.036, "structure_from_learned_potential": {"lattice_angstrom": [[11.107, 0.0, 0.0], [0.0, 11.107, 0.0], [0.0, 0.0, 11.107]], "sites_fractional": [["Hf", 0.7005, 0.5877, 0.3174], ["O", 0.3485, 0.4089, 0.8592], ["O", 0.0216, 0.7283, 0.4994], ["Hf", 0.8413, 0.1973, 0.6624], ["O", 0.1184, 0.0065, 0.168], ["O", 0.5288, 0.2698, 0.1739], ["O", 0.671, 0.0709, 0.7316], ["Lu", 0.8014, 0.0516, 0.1821], ["O", 0.2522, 0.5918, 0.2103], ["O", 0.1262, 0.3094, 0.9278], ["O", 0.518, 0.5625, 0.2899], ["O", 0.9446, 0.8056, 0.7704], ["O", 0.6322, 0.3433, 0.966], ["O", 0.5156, 0.2147, 0.4464], ["Hf", 0.635, 0.2001, 0.8618], ["Hf", 0.0647, 0.9319, 0.7089], ["Lu", 0.72, 0.2999, 0.4099], ["O", 0.2152, 0.8169, 0.6132], ["Hf", 0.6966, 0.4772, 0.6612], ["Hf", 0.457, 0.5212, 0.4613], ["O", 0.2576, 0.8405, 0.0682], ["Hf", 0.616, 0.7587, 0.7048], ["Hf", 0.2666, 0.9615, 0.5167], ["O", 0.9106, 0.7415, 0.2652], ["O", 0.932, 0.0002, 0.326], ["O", 0.8205, 0.4635, 0.818], ["O", 0.7379, 0.1477, 0.5208], ["Hf", 0.4287, 0.5379, 0.7528], ["O", 0.4844, 0.7578, 0.022], ["O", 0.77, 0.6512, 0.6776], ["O", 0.432, 0.944, 0.8819], ["O", 0.8932, 0.9291, 0.0447], ["Hf", 0.3354, 0.0813, 0.8286], ["Hf", 0.917, 0.6298, 0.7919], ["O", 0.0212, 0.0159, 0.8678], ["Lu", 0.8272, 0.9796, 0.8523], ["O", 0.4234, 0.7873, 0.2572], ["O", 0.2039, 0.8734, 0.3553], ["O", 0.0871, 0.2735, 0.2812], ["Hf", 0.173, 0.4243, 0.7957], ["Hf", 0.1305, 0.6002, 0.0577], ["O", 0.9638, 0.2184, 0.0704], ["Hf", 0.4806, 0.1411, 0.2776], ["Hf", 0.0207, 0.3896, 0.5632], ["Hf", 0.055, 0.1217, 0.3906], ["Lu", 0.1645, 0.199, 0.0952], ["O", 0.5458, 0.6063, 0.61], ["Hf", 0.9396, 0.323, 0.9145], ["O", 0.6429, 0.0452, 0.3148], ["O", 0.5134, 0.5133, 0.0524], ["Hf", 0.921, 0.3527, 0.1968], ["Hf", 0.6996, 0.5148, 0.9782], ["Hf", 0.0897, 0.924, 0.0053], ["O", 0.0753, 0.9754, 0.5097], ["Hf", 0.1699, 0.6467, 0.5651], ["O", 0.4796, 0.9852, 0.158], ["O", 0.6827, 0.0651, 0.9908], ["O", 0.9924, 0.3125, 0.7337], ["O", 0.4322, 0.9757, 0.4178], ["O", 0.2329, 0.1405, 0.4612], ["O", 0.643, 0.4714, 0.4644], ["O", 0.032, 0.7458, 0.0552], ["O", 0.6714, 0.8462, 0.8593], ["O", 0.8469, 0.4195, 0.0461], ["O", 0.8211, 0.2202, 0.2692], ["O", 0.4468, 0.7255, 0.7735], ["O", 0.3205, 0.629, 0.4731], ["O", 0.6898, 0.867, 0.1525], ["O", 0.4368, 0.411, 0.6164], ["Hf", 0.8431, 0.7582, 0.102], ["O", 0.2279, 0.0722, 0.966], ["O", 0.1996, 0.3391, 0.631], ["O", 0.5946, 0.8874, 0.5861], ["O", 0.0553, 0.5341, 0.9017], ["O", 0.0601, 0.4745, 0.166], ["O", 0.4549, 0.1972, 0.9094], ["O", 0.8233, 0.452, 0.3147], ["O", 0.309, 0.1207, 0.2282], ["O", 0.9091, 0.033, 0.677], ["O", 0.1748, 0.8452, 0.8508], ["O", 0.2907, 0.3548, 0.1303], ["O", 0.3444, 0.3818, 0.3971], ["O", 0.0371, 0.5415, 0.6677], ["O", 0.8281, 0.1926, 0.8538], ["Hf", 0.5746, 0.9153, 0.0066], ["Hf", 0.204, 0.4311, 0.2859], ["O", 0.2238, 0.0356, 0.6914], ["O", 0.7168, 0.617, 0.1411], ["O", 0.6653, 0.303, 0.7094], ["O", 0.2952, 0.6199, 0.982], ["Hf", 0.5839, 0.0667, 0.569], ["O", 0.1115, 0.4865, 0.4386], ["Hf", 0.2973, 0.9374, 0.2109], ["Hf", 0.0196, 0.8408, 0.3693], ["Hf", 0.347, 0.2636, 0.5447], ["Hf", 0.3326, 0.7809, 0.9019], ["O", 0.672, 0.7485, 0.3832], ["O", 0.8234, 0.6598, 0.9465], ["O", 0.2537, 0.5826, 0.7242], ["O", 0.4294, 0.1324, 0.6524], ["Hf", 0.4471, 0.3474, 0.0309], ["O", 0.834, 0.3841, 0.5658], ["O", 0.9757, 0.2168, 0.5108], ["Hf", 0.4186, 0.6407, 0.1463], ["Hf", 0.5715, 0.8759, 0.3132], ["O", 0.6009, 0.5407, 0.8203]]}, "structure_after_r2scan": {"lattice_angstrom": [[10.977, -0.049, -0.119], [-0.049, 11.223, 0.027], [-0.119, 0.027, 10.985]], "sites_fractional": [["Hf", 0.7158, 0.5964, 0.3179], ["O", 0.349, 0.4107, 0.8622], ["O", 0.0205, 0.7294, 0.5002], ["Hf", 0.8458, 0.1979, 0.6603], ["O", 0.1172, 0.0085, 0.1692], ["O", 0.5429, 0.2757, 0.183], ["O", 0.6632, 0.0674, 0.7346], ["Lu", 0.8034, 0.0567, 0.1735], ["O", 0.2586, 0.5909, 0.2135], ["O", 0.121, 0.3197, 0.9419], ["O", 0.5261, 0.5667, 0.2893], ["O", 0.9364, 0.8051, 0.7687], ["O", 0.636, 0.3412, 0.9669], ["O", 0.5135, 0.2136, 0.4465], ["Hf", 0.6335, 0.1998, 0.8611], ["Hf", 0.058, 0.9292, 0.7036], ["Lu", 0.7142, 0.2984, 0.4031], ["O", 0.2165, 0.8193, 0.6116], ["Hf", 0.6952, 0.4729, 0.6588], ["Hf", 0.4626, 0.5242, 0.4578], ["O", 0.2605, 0.8467, 0.0637], ["Hf", 0.6166, 0.7594, 0.6979], ["Hf", 0.2604, 0.9657, 0.5111], ["O", 0.8882, 0.7198, 0.2758], ["O", 0.9222, 0.9835, 0.3164], ["O", 0.8228, 0.4628, 0.8184], ["O", 0.7352, 0.1505, 0.5216], ["Hf", 0.4296, 0.5372, 0.7501], ["O", 0.4854, 0.7581, 0.0188], ["O", 0.7682, 0.6474, 0.6753], ["O", 0.4256, 0.9431, 0.8783], ["O", 0.8926, 0.927, 0.0411], ["Hf", 0.3316, 0.0818, 0.8276], ["Hf", 0.9172, 0.6301, 0.7905], ["O", 0.0196, 0.0138, 0.8625], ["Lu", 0.8228, 0.9778, 0.8485], ["O", 0.4288, 0.7887, 0.2562], ["O", 0.2022, 0.8661, 0.3521], ["O", 0.0947, 0.2737, 0.281], ["Hf", 0.1703, 0.4276, 0.8027], ["Hf", 0.1303, 0.6062, 0.0646], ["O", 0.9525, 0.213, 0.0754], ["Hf", 0.4842, 0.141, 0.2748], ["Hf", 0.0237, 0.3905, 0.5631], ["Hf", 0.032, 0.1232, 0.3843], ["Lu", 0.1656, 0.1978, 0.0982], ["O", 0.5454, 0.6085, 0.6073], ["Hf", 0.9343, 0.323, 0.9166], ["O", 0.6479, 0.0513, 0.3103], ["O", 0.5143, 0.5117, 0.05], ["Hf", 0.9277, 0.3511, 0.2006], ["Hf", 0.7007, 0.514, 0.9797], ["Hf", 0.0887, 0.9253, 0.0047], ["O", 0.0681, 0.9726, 0.4985], ["Hf", 0.1722, 0.6498, 0.5674], ["O", 0.4807, 0.9859, 0.1541], ["O", 0.6829, 0.0651, 0.9905], ["O", 0.9981, 0.3192, 0.7401], ["O", 0.427, 0.9804, 0.4087], ["O", 0.2268, 0.1426, 0.4585], ["O", 0.6499, 0.474, 0.4646], ["O", 0.0343, 0.7515, 0.083], ["O", 0.6699, 0.8443, 0.8572], ["O", 0.8485, 0.4198, 0.0493], ["O", 0.8594, 0.208, 0.2984], ["O", 0.4507, 0.7241, 0.7718], ["O", 0.3214, 0.6255, 0.4764], ["O", 0.6911, 0.8689, 0.154], ["O", 0.4466, 0.4106, 0.6166], ["Hf", 0.8396, 0.7586, 0.1032], ["O", 0.2231, 0.0749, 0.9637], ["O", 0.2043, 0.3445, 0.6348], ["O", 0.5902, 0.8901, 0.5787], ["O", 0.0584, 0.5444, 0.9046], ["O", 0.0603, 0.4768, 0.1689], ["O", 0.4531, 0.1973, 0.9111], ["O", 0.8155, 0.4422, 0.3044], ["O", 0.3129, 0.1215, 0.2194], ["O", 0.9028, 0.0304, 0.6706], ["O", 0.1651, 0.8384, 0.8502], ["O", 0.296, 0.3536, 0.1329], ["O", 0.3495, 0.3836, 0.3978], ["O", 0.0372, 0.5424, 0.6667], ["O", 0.8297, 0.1897, 0.8516], ["Hf", 0.5715, 0.915, 0.0047], ["Hf", 0.2087, 0.4312, 0.286], ["O", 0.2177, 0.033, 0.6893], ["O", 0.7094, 0.6214, 0.1382], ["O", 0.6679, 0.2995, 0.7083], ["O", 0.2942, 0.6237, 0.9862], ["Hf", 0.5806, 0.0691, 0.5701], ["O", 0.1112, 0.4853, 0.4362], ["Hf", 0.2997, 0.9379, 0.2116], ["Hf", 0.0164, 0.8342, 0.3628], ["Hf", 0.3445, 0.2649, 0.5436], ["Hf", 0.3288, 0.7777, 0.895], ["O", 0.669, 0.7494, 0.3902], ["O", 0.8285, 0.658, 0.9495], ["O", 0.2528, 0.5882, 0.7317], ["O", 0.425, 0.1337, 0.6525], ["Hf", 0.4506, 0.347, 0.033], ["O", 0.8358, 0.3797, 0.5631], ["O", 0.9857, 0.2146, 0.5237], ["Hf", 0.4251, 0.642, 0.1456], ["Hf", 0.5755, 0.8787, 0.3174], ["O", 0.6018, 0.5356, 0.8193]]}, "run_times": ["r²SCAN and HSE06 on the channel in our DFT code, 2 runs (3 to 12 atoms): 17 to 235 s each on 16 vCPUs (AMD EPYC, Intel Xeon).", "melt, quench and vibrations of the glass with PET-MAD, 6 runs (106 atoms): 2,102 to 2,278 s each on 4 vCPUs (AMD EPYC).", "r²SCAN relaxation of the glass in our DFT code, 6 runs (106 atoms): 373 to 878 s each on 16 vCPUs (AMD EPYC, Intel Xeon).", "levels of the glass in our DFT code, once with HSE06 and twice with dielectric-dependent PBE0, 6 runs (106 atoms): 499 to 894 s each on 16 vCPUs (AMD EPYC, Intel Xeon).", "melt and quench of the film with PET-MAD, 16 runs (145 atoms): 1,358 to 2,782 s each on 4 vCPUs (AMD EPYC, Intel Xeon).", "relaxation of the sheet on the film with PET-MAD and D3, 16 runs (181 atoms): 408 to 820 s each on 4 vCPUs (AMD EPYC, Intel Xeon).", "r²SCAN+rVV10 relaxation of the stack in our DFT code, 16 runs (181 atoms): 124 to 483 s each on 16 vCPUs (AMD EPYC, Intel Xeon)."]}